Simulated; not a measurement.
{"formula": "Ba2CuZn4Ga3", "space_group": "P-4m2", "property": "relaxed structure and formation energy", "method": {"name": "r²SCAN", "program": "dft", "known_error": "On alloys and other crystals with few anions or none in our tests, it missed measured formation enthalpies by 0.05 eV per atom and volumes by 1.5% on average. Its competing phases and elements may have used any of our builds. Put on one zero, their energies agreed within 0.13 meV per atom in nine of ten, but about one magnetic run in fifty ended in another state."}, "notes": ["A learned potential took the relaxation's first steps, and DFT finished it. No distortion of lower symmetry was looked for, except any that an order of spins or orbitals brings, so the crystal may be unstable against one.", "The hull is built from a list of measured and predicted phases of these elements, in the same method. Most of those were relaxed by a learned potential and then loosely by DFT, which in a few left the potential's cell as it was.", "In our tests the cohesive energies of 22 transition metals missed by 0.4 eV per atom on average, and a compound carries its elements' errors in proportion.", "The states at the Fermi level are averaged over about 0.1 eV.", "A label such as Zn1 counts that element's sites, in the structure's order.", "The formation energy is relative to bcc Ba, fcc Cu, hcp Zn and α-Ga.", "Our list of phases has no other structure of this formula, so none was compared."], "structure": {"cell": {"a": 4.499, "c": 10.629}, "sites": [["Ba", "2g", 0, 0.5, 0.2464], ["Cu", "1a", 0, 0, 0], ["Zn", "1c", 0.5, 0.5, 0.5], ["Zn", "1d", 0, 0, 0.5], ["Zn", "2g", 0, 0.5, 0.8847], ["Ga", "1b", 0.5, 0.5, 0], ["Ga", "2g", 0, 0.5, 0.6285]], "relaxed_in": "r²SCAN", "before_relaxation": {"source": "a calculated one from the Alexandria database", "space_group": "P-4m2", "cell": {"a": 4.611, "c": 10.475}, "sites": [["Ba", "2g", 0, 0.5, 0.2469], ["Cu", "1a", 0, 0, 0], ["Zn", "1c", 0.5, 0.5, 0.5], ["Zn", "1d", 0, 0, 0.5], ["Zn", "2g", 0, 0.5, 0.8848], ["Ga", "1b", 0.5, 0.5, 0], ["Ga", "2g", 0, 0.5, 0.6292]]}}, "values": {"formation_energy_eV_per_atom": -0.3, "energy_above_hull_meV_per_atom": 72, "cohesive_energy_eV_per_atom": 2.54, "band_gap_eV": 0.0, "states_at_fermi_level_per_eV_per_atom": 0.4, "unenhanced_sommerfeld_coefficient_mJ_per_K2_per_mol_of_atoms": 0.93, "density_g_per_cm3": 6.24, "volume_Å3_per_atom": 21.52, "magnetic_order": "none", "dimensions_of_bonding": 3, "is_polar": false, "nearest_neighbours_Å": {"Cu–Zn": 2.56, "Zn–Ga": 2.56, "Ba–Ga": 3.45}, "neighbours": {"Ba": "6 Ga at 3.45 Å, 2 Cu at 3.45 Å and 8 Zn (4 at 3.47 and 4 at 3.51 Å)", "Cu": "4 Zn at 2.56 Å, 4 Ga at 3.18 Å and 4 Ba at 3.45 Å", "Zn1 and Zn2": "4 Ga at 2.63 Å, 4 Zn at 3.18 Å and 4 Ba at 3.51 Å", "Zn3": "2 Cu at 2.56 Å, 3 Ga (2 at 2.56 and 1 at 2.72 Å) and 4 Ba at 3.47 Å", "Ga1": "4 Zn at 2.56 Å, 4 Cu at 3.18 Å and 4 Ba at 3.45 Å", "Ga2": "5 Zn (4 at 2.63 and 1 at 2.72 Å) and 4 Ba at 3.45 Å"}, "lowest_mixture_of_other_formulas": [{"formula": "BaGa2", "space_group": "P6/mmm", "share_of_atoms": 0.45, "formation_energy_eV_per_atom": -0.577, "structure_is_from": "the Materials Project"}, {"formula": "BaCu4Zn9", "space_group": "I4/mcm", "share_of_atoms": 0.35, "formation_energy_eV_per_atom": -0.185, "structure_is_from": "Alexandria"}, {"formula": "BaZn5", "space_group": "Cmcm", "share_of_atoms": 0.113, "formation_energy_eV_per_atom": -0.26, "structure_is_from": "the Materials Project"}, {"formula": "BaZn13", "space_group": "Fm-3c", "share_of_atoms": 0.087, "formation_energy_eV_per_atom": -0.216, "structure_is_from": "the Materials Project"}], "energy_above_that_mixture_meV_per_atom": 72}, "notes_on_the_results": {"notes": ["No lower state came from starting with parallel or opposed spins."]}, "run_times": {"relaxation_and_ground_state": ["The learned potential PET-MAD, first guess at the structure, which DFT may not use (10 atoms): 16 s on 4 vCPUs (AMD EPYC).", "r²SCAN single point, 10 runs: from 19 s (10 atoms, 144 k-points, light settings) to 67 s (20 atoms, 72 k-points, spin-polarised, light settings) on 4 vCPUs (Intel Xeon), summing to 7.4 min.", "r²SCAN single point (20 atoms, 72 k-points, spin-polarised, light settings): 19 s on 16 vCPUs (AMD EPYC).", "r²SCAN relaxation (10 atoms, 192 k-points, 5 steps): 22 s on 16 vCPUs (Intel Xeon).", "r²SCAN single point with band energies (10 atoms, 216 k-points, bands at 121 k-points): 10 s on 16 vCPUs (AMD EPYC).", "Together these used 44 vCPU-minutes."]}}